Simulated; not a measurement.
{"material": "P-3m1 Sc₂C(0001) on P4/mmm BaNb₄O₆(001)", "family": "joints between two conductors", "design": {"substrate": "BaNb4O6", "film": "Sc2C", "fit": 1}, "method": "One abrupt interface between two stoichiometric slabs in vacuum, at 0 K, with the film strained to the substrate. Indices are on the axes of each space group's standard setting. Each crystal was relaxed beforehand in r²SCAN+rVV10 in VASP. The learned potential PET-MAD ranked its faces and endings, and with D3 chose the arrangement, and but for magnetic metals and some other magnets set the film's thinning and inner displacements and each slab's far face, which DFT holds as they are. r²SCAN+rVV10 in our DFT code (PAW, 480 eV, dipole correction) relaxed up to 6 Å on each side of the interface, and the same atoms of each slab alone, for up to three pairs of endings. The values are those of the pair with the highest work of separation less the cost of its two cuts, which is the potential's less what the bare slabs gain in DFT.", "check_against_measurements": {"summary": "The works were compared with published values for 30 pairs. The 6 pairs of solid elements, whose values rest on estimated surface energies, were 0.27 J/m² off (root mean square), but the 24 of a metal on a carbide, nitride or boride, mostly measured as liquid drops and then raised by 28% (the median by which the solid metals' calculated surface energies exceed their liquids' measured surface tensions), were 1.3 J/m² too high on average, and their differences hardly beat predicting none (1.15 against 1.26 J/m²). The work functions of 41 faces, nearly all of elements, were 0.31 eV off, and 0.11 eV too low on average. Works between other compounds, and the distance, are unchecked. About a fifth of the library was added after this comparison: most of its magnets, ordered alloys and semimetals, every crystal of over 24 atoms, and those with Pr, Nd or a noble gas.", "properties": {"work of separation": {"bar": "missed, with an error in a change of 1.18 J/m², against a bar of 0.45 and 1.44 for predicting no change", "least_change_taken_as_resolved": "1.45 J/m²"}, "contact potential": {"bar": "missed, with an error in a change of 0.41 eV, against a bar of 0.30 and 0.82 for predicting no change", "least_change_taken_as_resolved": "0.45 eV"}}}, "warnings": ["Nothing tests how far the two crystals would react in time, or whether this interface could be grown. Other faces, endings or oxygen contents can give very different values."], "caution": "Some of these results are doubtful; see the notes after them.", "substrate": {"formula": "BaNb4O6", "space_group": "P4/mmm", "lattice_lengths_A": [4.181, 4.181, 8.195], "face": "(001)", "cells_in_the_ending": 1, "outer_planes_before_relaxing": "NbO₂, Nb₂O at 2.1 Å", "on_the_relaxed_bare_face": "each element's outermost atom lies at a depth of 0.0 Å for O, 0.1 Å for Nb and 6.2 Å for Ba", "bare_work_function_eV": 3.13}, "film": {"formula": "Sc2C", "space_group": "P-3m1", "lattice_lengths_A": [3.322, 3.322, 5.645], "face": "(0001)", "cells_in_the_ending": 1, "outer_planes_before_relaxing": "Sc, C at 1.2 Å, Sc at 2.5 Å", "on_the_relaxed_bare_face": "each element's outermost atom lies at a depth of 0.0 Å for Sc and 1.1 Å for C", "note": "The lattice lengths are the unstrained crystal's, and the bare levels the strained film's.", "bare_work_function_eV": 4.2}, "fit": "9 cells of Sc₂C(0001) on 5 of BaNb₄O₆(001), with [1-100] along [110], in 87.4 Å² and 191 atoms; the film is strained by +2.8% and −1.1% in the plane and +0.2% along its normal", "values": {"work_of_separation_J_per_m2": 2.38, "shortest_distance_across_A": 2.15, "contact_potential_eV": 1.07}, "standard_errors": {}, "definitions": {"work_of_separation_J_per_m2": "The energy to part the interface into two relaxed slabs, with the film still strained.", "shortest_distance_across_A": "The shortest distance between an atom of the substrate and one of the film.", "contact_potential_eV": "The film's work function less the substrate's, on the bare faces that join."}, "search": ["the learned potential PET-MAD, with D3's dispersion, relaxed 32 placings of 2 pairs of endings, and has a work of separation of 2.71 J/m² for this one", "BaNb₄O₆ ends, before relaxing and in one cell of its face, in NbO₂, Nb₂O at 2.1 Å", "Sc₂C ends, before relaxing and in one cell of its face, in Sc, C at 1.2 Å, Sc at 2.5 Å"], "other_endings": ["in the same DFT with BaNb₄O₆ ending in BaO, NbO₂ at 2.0 Å, which ranks 1.30 J/m² behind: contact potential +3.06 eV and work of separation 1.07 J/m², with a bare work function of 1.13 eV for BaNb₄O₆ and Sc–O nearest across (its joined cell's furthest atom, of O, moved 2.15 Å; less sure, for a rearranged joined cell, a rearranged bare slab and the start of a reaction or of mixing)"], "bonding": "shortest distance across 2.15 Å (Sc–O, the film's atom first); contacts within 1.17 times their covalent radii and 0.7 Å of both atoms' shortest: Sc–O 12.6 per nm² at 2.15–2.65 Å, Sc–Nb 5.7 per nm² at 2.75–2.89 Å", "structure": {"cell_A": [[4.181, 4.181, 0.0], [-12.543, 8.362, 0.0], [0.0, 0.0, 43.2]], "symbols": "Ba O O O Nb Nb Nb O Nb O O Ba O O O Nb Nb Nb O Nb O O Ba O O O Nb Nb Nb O Nb O O Ba O O O Nb Nb Nb O Nb O O Ba O O O Nb Nb Nb O Nb O O Ba O O O Nb Nb Nb O Nb O O Ba O O O Nb Nb Nb O Nb O O Ba O O O Nb Nb Nb O Nb O O Ba O O O Nb Nb Nb O Nb O O Ba O O O Nb Nb Nb O Nb O O Sc C Sc Sc C Sc Sc C Sc Sc C Sc Sc C Sc Sc C Sc Sc C Sc Sc C Sc Sc C Sc Sc C Sc Sc C Sc Sc C Sc Sc C Sc Sc C Sc Sc C Sc Sc C Sc Sc C Sc Sc C Sc Sc C Sc Sc C Sc Sc C Sc Sc C Sc Sc C Sc Sc C Sc Sc C Sc Sc C Sc Sc C Sc", "substrate_atoms": 110, "positions_from_the_learned_potential_A": [[-8.36, 8.36, 6.84], [-6.28, 10.45, 6.73], [-8.36, 10.45, 8.68], [-6.27, 8.36, 8.68], [-6.27, 10.45, 8.77], [-8.36, 10.45, 10.81], [-6.27, 8.36, 10.81], [-8.36, 8.36, 10.78], [-6.27, 10.45, 12.82], [-8.36, 10.45, 12.91], [-6.27, 8.36, 12.91], [-8.36, 8.36, 14.9], [-6.27, 10.45, 14.9], [-8.36, 10.44, 16.91], [-6.27, 8.36, 16.93], [-6.28, 10.44, 16.97], [-8.37, 10.45, 19.02], [-6.27, 8.34, 19.05], [-8.36, 8.36, 19.02], [-6.25, 10.5, 20.94], [-8.36, 10.44, 21.21], [-6.28, 8.36, 21.25], [-4.18, 4.18, 6.84], [-2.1, 6.27, 6.73], [-4.18, 6.27, 8.68], [-2.09, 4.18, 8.68], [-2.09, 6.27, 8.77], [-4.18, 6.27, 10.81], [-2.09, 4.18, 10.81], [-4.18, 4.18, 10.78], [-2.09, 6.27, 12.82], [-4.18, 6.27, 12.91], [-2.09, 4.18, 12.91], [-4.18, 4.18, 14.9], [-2.09, 6.27, 14.9], [-4.18, 6.28, 16.92], [-2.11, 4.18, 16.89], [-2.1, 6.27, 16.97], [-4.22, 6.27, 19.04], [-2.09, 4.18, 19.0], [-4.18, 4.18, 19.0], [-2.05, 6.29, 20.94], [-4.18, 6.27, 21.23], [-2.13, 4.19, 21.16], [-4.18, 8.36, 6.84], [-6.28, 6.27, 6.73], [-8.36, 6.27, 8.68], [-2.09, 8.36, 8.68], [-6.27, 6.27, 8.77], [-8.36, 6.27, 10.81], [-6.27, 4.18, 10.81], [-4.18, 8.36, 10.78], [-6.27, 6.27, 12.82], [-8.36, 6.27, 12.91], [-6.27, 4.18, 12.91], [-4.18, 8.36, 14.9], [-6.27, 6.27, 14.9], [-8.36, 6.27, 16.89], [-2.1, 8.36, 16.89], [-6.27, 6.28, 16.98], [-8.35, 6.27, 18.98], [-6.27, 4.19, 18.98], [-4.18, 8.36, 19.03], [-6.3, 6.23, 20.98], [-8.37, 6.28, 21.12], [-6.24, 4.16, 21.12], [-12.54, 8.36, 6.84], [2.09, 2.09, 6.73], [-0.0, 2.09, 8.68], [-10.45, 8.36, 8.68], [2.09, 2.09, 8.77], [-0.0, 2.09, 10.81], [-10.45, 8.36, 10.81], [-8.36, 12.54, 10.78], [2.09, 2.09, 12.82], [-0.0, 2.09, 12.91], [-10.45, 8.36, 12.91], [0.0, 0.0, 14.9], [2.09, 2.09, 14.9], [0.0, 2.09, 16.88], [-10.46, 8.36, 16.88], [-10.45, 10.45, 16.96], [-0.02, 2.09, 18.97], [-10.46, 8.38, 18.97], [4.18, 4.18, 18.99], [2.06, 2.08, 20.95], [-0.02, 2.16, 21.11], [-10.52, 8.38, 21.11], [0.0, 4.18, 6.84], [-2.1, 2.09, 6.73], [-0.0, 6.27, 8.68], [2.09, 4.18, 8.68], [-2.09, 2.09, 8.77], [-0.0, 6.27, 10.81], [2.09, 4.18, 10.81], [-0.0, 4.18, 10.78], [-2.09, 2.09, 12.82], [0.0, 6.27, 12.91], [2.09, 4.18, 12.91], [-0.0, 4.18, 14.9], [-2.09, 2.09, 14.9], [-0.0, 6.27, 16.88], [2.09, 4.18, 16.88], [-2.09, 2.09, 16.96], [0.02, 6.27, 18.97], [2.09, 4.15, 18.98], [-0.0, 4.18, 18.98], [-2.09, 2.08, 20.94], [0.02, 6.21, 21.11], [2.15, 4.17, 21.12], [-10.56, 8.36, 36.47], [-5.91, 10.68, 35.32], [-8.7, 7.9, 34.05], [-10.63, 8.35, 31.04], [-5.98, 10.67, 29.81], [-8.77, 7.89, 28.58], [-6.05, 10.99, 25.67], [-5.57, 9.16, 24.44], [-8.4, 6.38, 23.26], [-0.34, 2.32, 36.47], [0.13, 0.46, 35.32], [1.52, 1.86, 34.05], [-0.41, 2.31, 31.04], [0.06, 0.45, 29.81], [1.45, 1.85, 28.58], [0.01, 0.82, 25.59], [-7.91, 11.47, 24.42], [-10.66, 8.57, 23.25], [2.91, 3.25, 36.47], [-9.17, 9.75, 35.32], [-7.77, 11.15, 34.05], [2.84, 3.24, 31.04], [-9.23, 9.75, 29.81], [-7.84, 11.14, 28.58], [-9.3, 10.1, 25.62], [-8.82, 8.22, 24.42], [-7.49, 9.57, 23.21], [-2.66, 4.65, 36.47], [-2.2, 2.79, 35.32], [-0.8, 4.19, 34.05], [-2.73, 4.63, 31.04], [-2.27, 2.78, 29.81], [-0.87, 4.17, 28.58], [-2.32, 3.11, 25.62], [-1.85, 1.31, 24.3], [-0.4, 2.7, 23.2], [0.59, 5.58, 36.47], [1.05, 3.72, 35.32], [2.45, 5.12, 34.05], [0.52, 5.56, 31.04], [0.99, 3.71, 29.81], [2.38, 5.1, 28.58], [0.96, 4.06, 25.58], [1.45, 2.21, 24.28], [2.86, 3.65, 23.17], [-4.98, 6.97, 36.47], [-4.52, 5.11, 35.32], [-3.12, 6.51, 34.05], [-5.06, 6.96, 31.04], [-4.59, 5.1, 29.81], [-3.2, 6.5, 28.58], [-4.65, 5.48, 25.61], [-4.2, 3.59, 24.41], [-2.82, 4.9, 23.22], [-1.73, 7.9, 36.47], [-1.27, 6.04, 35.32], [-4.05, 3.26, 34.05], [-1.8, 7.89, 31.04], [-1.34, 6.03, 29.81], [-4.12, 3.25, 28.58], [-1.42, 6.36, 25.66], [-0.94, 4.5, 24.42], [0.32, 5.93, 23.25], [-7.31, 9.29, 36.47], [-6.84, 7.43, 35.32], [-5.45, 8.83, 34.05], [-7.38, 9.28, 31.04], [-6.91, 7.42, 29.81], [-5.52, 8.82, 28.58], [-6.94, 7.76, 25.62], [-6.46, 5.97, 24.29], [-5.03, 7.39, 23.16], [-8.24, 6.04, 36.47], [-3.59, 8.36, 35.32], [-6.37, 5.58, 34.05], [-8.31, 6.03, 31.04], [-3.66, 8.35, 29.81], [-6.45, 5.57, 28.58], [-3.7, 8.71, 25.62], [-3.25, 6.85, 24.41], [-6.03, 4.05, 23.26]], "relaxed_positions_A": [[-8.36, 8.36, 6.84], [-6.28, 10.45, 6.73], [-8.36, 10.45, 8.68], [-6.27, 8.36, 8.68], [-6.27, 10.45, 8.77], [-8.36, 10.45, 10.81], [-6.27, 8.36, 10.81], [-8.36, 8.36, 10.78], [-6.27, 10.45, 12.82], [-8.36, 10.45, 12.91], [-6.27, 8.36, 12.91], [-8.36, 8.36, 14.9], [-6.27, 10.45, 14.9], [-8.36, 10.45, 16.91], [-6.27, 8.36, 16.92], [-6.28, 10.45, 16.98], [-8.36, 10.46, 19.01], [-6.27, 8.35, 19.03], [-8.36, 8.36, 19.01], [-6.25, 10.49, 20.94], [-8.35, 10.42, 21.16], [-6.27, 8.36, 21.21], [-4.18, 4.18, 6.84], [-2.1, 6.27, 6.73], [-4.18, 6.27, 8.68], [-2.09, 4.18, 8.68], [-2.09, 6.27, 8.77], [-4.18, 6.27, 10.81], [-2.09, 4.18, 10.81], [-4.18, 4.18, 10.78], [-2.09, 6.27, 12.82], [-4.18, 6.27, 12.91], [-2.09, 4.18, 12.91], [-4.18, 4.18, 14.9], [-2.09, 6.27, 14.9], [-4.18, 6.28, 16.91], [-2.09, 4.18, 16.89], [-2.1, 6.27, 16.98], [-4.19, 6.27, 19.02], [-2.08, 4.19, 18.99], [-4.18, 4.19, 19.0], [-2.06, 6.29, 20.94], [-4.19, 6.3, 21.19], [-2.14, 4.2, 21.13], [-4.18, 8.36, 6.84], [-6.28, 6.27, 6.73], [-8.36, 6.27, 8.68], [-2.09, 8.36, 8.68], [-6.27, 6.27, 8.77], [-8.36, 6.27, 10.81], [-6.27, 4.18, 10.81], [-4.18, 8.36, 10.78], [-6.27, 6.27, 12.82], [-8.36, 6.27, 12.91], [-6.27, 4.18, 12.91], [-4.18, 8.36, 14.9], [-6.27, 6.27, 14.9], [-8.36, 6.27, 16.89], [-2.09, 8.36, 16.89], [-6.26, 6.28, 16.98], [-8.35, 6.27, 18.97], [-6.27, 4.19, 18.98], [-4.18, 8.36, 19.02], [-6.3, 6.23, 20.98], [-8.37, 6.28, 21.11], [-6.25, 4.17, 21.12], [-12.54, 8.36, 6.84], [2.09, 2.09, 6.73], [-0.0, 2.09, 8.68], [-10.45, 8.36, 8.68], [2.09, 2.09, 8.77], [-0.0, 2.09, 10.81], [-10.45, 8.36, 10.81], [-8.36, 12.54, 10.78], [2.09, 2.09, 12.82], [0.0, 2.09, 12.91], [-10.45, 8.36, 12.91], [0.0, 0.0, 14.9], [2.09, 2.09, 14.9], [0.0, 2.1, 16.89], [-10.45, 8.36, 16.88], [-10.45, 10.46, 16.98], [-0.0, 2.09, 18.98], [-10.45, 8.37, 18.97], [4.18, 4.18, 19.0], [2.07, 2.08, 20.96], [-0.02, 2.14, 21.14], [-10.49, 8.38, 21.1], [0.0, 4.18, 6.84], [-2.1, 2.09, 6.73], [-0.0, 6.27, 8.68], [2.09, 4.18, 8.68], [-2.09, 2.09, 8.77], [-0.0, 6.27, 10.81], [2.09, 4.18, 10.81], [-0.0, 4.18, 10.78], [-2.09, 2.09, 12.82], [0.0, 6.27, 12.91], [2.09, 4.18, 12.91], [0.0, 4.18, 14.9], [-2.09, 2.09, 14.9], [-0.0, 6.27, 16.88], [2.1, 4.18, 16.9], [-2.09, 2.09, 16.97], [0.01, 6.28, 18.97], [2.09, 4.18, 19.0], [0.0, 4.18, 18.99], [-2.1, 2.09, 20.95], [0.02, 6.23, 21.1], [2.13, 4.17, 21.15], [-10.69, 8.62, 36.53], [-6.04, 10.94, 35.38], [-8.82, 8.16, 34.11], [-10.76, 8.61, 31.1], [-6.11, 10.94, 29.87], [-8.9, 8.15, 28.64], [-6.07, 10.96, 25.68], [-5.58, 9.13, 24.44], [-8.43, 6.36, 23.25], [-0.47, 2.58, 36.53], [-0.0, 0.72, 35.38], [1.4, 2.12, 34.11], [-0.54, 2.57, 31.1], [-0.07, 0.72, 29.87], [1.32, 2.11, 28.64], [0.0, 0.78, 25.65], [-7.93, 11.46, 24.42], [-10.68, 8.56, 23.25], [2.79, 3.51, 36.53], [-9.29, 10.01, 35.38], [-7.9, 11.42, 34.11], [2.71, 3.5, 31.1], [-9.36, 10.01, 29.87], [-7.97, 11.4, 28.64], [-9.31, 10.07, 25.65], [-8.83, 8.21, 24.4], [-7.51, 9.58, 23.21], [-2.79, 4.91, 36.53], [-2.33, 3.05, 35.38], [-0.93, 4.45, 34.11], [-2.86, 4.89, 31.1], [-2.39, 3.04, 29.87], [-1.0, 4.44, 28.64], [-2.34, 3.08, 25.66], [-1.86, 1.24, 24.42], [-0.42, 2.64, 23.24], [0.46, 5.84, 36.53], [0.93, 3.98, 35.38], [2.32, 5.38, 34.11], [0.39, 5.82, 31.1], [0.86, 3.97, 29.87], [2.25, 5.36, 28.64], [0.93, 4.04, 25.64], [1.4, 2.17, 24.36], [2.8, 3.65, 23.22], [-5.11, 7.23, 36.53], [-4.65, 5.37, 35.38], [-3.25, 6.77, 34.11], [-5.18, 7.22, 31.1], [-4.72, 5.36, 29.87], [-3.32, 6.76, 28.64], [-4.65, 5.45, 25.62], [-4.19, 3.57, 24.4], [-2.8, 4.87, 23.22], [-1.86, 8.16, 36.53], [-1.4, 6.3, 35.38], [-4.18, 3.52, 34.11], [-1.93, 8.15, 31.1], [-1.46, 6.29, 29.87], [-4.25, 3.51, 28.64], [-1.43, 6.33, 25.67], [-0.94, 4.47, 24.42], [0.34, 5.9, 23.24], [-7.43, 9.55, 36.53], [-6.97, 7.69, 35.38], [-5.57, 9.09, 34.11], [-7.51, 9.54, 31.1], [-7.04, 7.68, 29.87], [-5.65, 9.08, 28.64], [-6.95, 7.74, 25.62], [-6.48, 5.92, 24.27], [-5.03, 7.36, 23.17], [-8.36, 6.3, 36.53], [-3.72, 8.62, 35.38], [-6.5, 5.84, 34.11], [-8.44, 6.29, 31.1], [-3.79, 8.61, 29.87], [-6.57, 5.83, 28.64], [-3.72, 8.68, 25.64], [-3.27, 6.82, 24.44], [-6.04, 4.0, 23.25]], "largest_force_eV_per_A": 0.06}, "notes_on_the_results": {"warnings": ["The joined cell has rearranged, moving an atom of Sc in Sc₂C by 2.0 Å, and another search could end elsewhere.", "Alone, the slab of Sc₂C has rearranged, moving an atom of Sc by 1.8 Å, much as in the joined cell. Its bare levels are that slab's, and the work is measured against it."]}, "run_times": ["structure search with the learned potential PET-MAD and D3 (191 atoms): 362 s on 16 vCPUs (AMD EPYC).", "r²SCAN+rVV10 relaxation of a slab in our DFT code, 4 runs (81 to 191 atoms): 704 to 6,426 s each on 16 vCPUs (AMD EPYC).", "r²SCAN+rVV10 single point of a slab in our DFT code, 2 runs (81 to 191 atoms): 178 to 2,296 s each on 16 vCPUs (AMD EPYC).", "r²SCAN+rVV10 relaxation of a slab in our DFT code, 3 runs (110 to 191 atoms): 93 to 2,072 s each on 16 vCPUs (AMD EPYC).", "r²SCAN+rVV10 single point of a slab in our DFT code, 3 runs (110 to 191 atoms): 35 to 443 s each on 16 vCPUs (AMD EPYC)."]}